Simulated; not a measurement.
{"formula": "InS", "space_group": "R3m", "property": "point defect", "of": {"defect": "F on S's site", "site": ["S", "3a", 0, 0, 0.2853]}, "method": {"name": "r²SCAN+rVV10 supercell at one k-point, searched from several starting structures in PBEsol, corrected for its size, and set against HSE06's band edges", "program": "VASP 6.6.1, with our DFT code for the band edges and the permittivity, and pydefect 0.10.1 for the correction"}, "notes": ["Charges from +1 to −1 were calculated, in a supercell of 48 atoms whose images lie 11.4 Å apart. There, at one mean-value k-point, away from Γ, VASP relaxed eleven defect structures with PBEsol, and then, with r²SCAN+rVV10, the best at each charge that the defect held. A relaxation stops, often at its first step in the second functional, once it is predicted to gain under 4 meV more in the first or 8 meV in the second, and that gain is counted. One that runs out of steps may have up to 50 meV left. The size correction (after Kumagai and Oba) uses a static permittivity of 6.7 to 9.8 by axis. Of two sites it is on the one that is lowest at a charge of +1, by 0.01 eV in PBEsol. Its other charges were started only there, and on another site its levels may differ.", "F₂ is taken as no richer than at 1000 K and 1 bar, and all else is at 0 K.", "Only the nearest neighbours are listed, so longer bonds may be left out.", "The remaining notes are on the crystal's structure and ground state.", "The gap in r²SCAN+rVV10 is typically 20 to 30% too narrow, by our tests."], "values": {"host_band_gap_eV": 1.66, "stable_charges": [1, -1], "further_charges_may_be_stable": true, "transition_levels": [{"charges": "+1/-1", "above_valence_band_eV": 1.21, "below_conduction_band_eV": 0.44}], "formation_energy_with_fermi_level_at_valence_band_top_eV": {"+1": 0.06, "0": 1.37, "-1": 2.48}, "formation_energy_with_fermi_level_in_mid_gap_eV": 0.89, "growth_for_these_energies": {"favours_the_defect": "most", "chemical_potentials_from_elements_at_0_K_eV": {"F": -3.78, "S": -1.39}, "in_equilibrium_with": ["elemental In", "solid InF₂ from Alexandria"]}, "capture_of_a_carrier": {"charge_before": -1, "captures": "hole", "zero_phonon_line_eV": 1.11, "relaxation_energy_eV": 0.4, "mean_phonon_energy_meV": 24, "huang_rhys_factor": 16.8, "classical_barrier_to_nonradiative_capture_eV": 0.32, "emission_peak_if_radiative_eV": 0.72, "emission_width_at_300_K_eV": 0.35}}, "structure": {"cell": {"a": 3.869, "c": 24.354}, "sites": [["In", "3a", 0, 0, 0], ["In", "3a", 0, 0, 0.1146], ["S", "3a", 0, 0, 0.2853], ["S", "3a", 0, 0, 0.4959]], "relaxed_in": "r²SCAN+rVV10", "starting_structure": "a calculated one from the Open Quantum Materials Database"}, "ground_state": {"method": "r²SCAN+rVV10", "program": "our DFT code", "energy_above_hull_meV_per_atom": 14, "magnetic_order": "none"}, "notes_on_the_results": {"notes": ["Aligned by the mean electrostatic potential, HSE06's valence-band top lies 0.27 eV below r²SCAN+rVV10's, and its conduction-band bottom 0.16 eV above r²SCAN+rVV10's, whose gap is 1.23 eV with the supercell's settings. Unless it is said below, a deep level stays put while those edges move, so its depth changes by that edge's shift.", "The level (+1/−1) takes more than one electron at once, but there the charge 0 lies 0.10 eV higher, so near that a negative U isn't shown.", "At a charge of +1, it has 3 In at 2.33 Å, where S had 3 In at 2.52 Å, and lies 0.8 Å off the site. At a charge of −1, it has 2 In at 2.09 to 2.35 Å, where S had 3 In at 2.52 Å (of which 1 In is now 2.84 Å away), and lies 0.8 Å off the site.", "At a charge of −1 the defect can capture a hole from the valence-band top, which frees 1.11 eV. The atoms then move, by 6.1 amu^½ Å in mass-weighted distance, and give 0.40 eV to phonons, so the emission peaks at 0.72 eV. Of that relaxation, 0.07 eV is the correction for the cell's size, mostly for the ions' polarisation beyond it. The motion and its forces are only those within the cell. By the forces that set off that motion, the phonons' mean energy is 24 meV, and so the Huang–Rhys factor is 17. That makes the band 0.23 eV wide at half its height in the cold, and 0.35 eV at 300 K. The two states' parabolas cross 0.32 eV up, which is the classical barrier to capture without light. Any error in HSE06's gap passes into these energies. This capture is at the level (0/−1), 1.11 eV above the valence-band top and 0.54 eV below the conduction-band bottom. That isn't among the levels above, since the state at a charge of 0 misses being stable by 0.10 eV where it comes nearest. In that state, with one unpaired electron and 38% of the atoms' spin on two In, it has 3 In at 2.20 to 2.57 Å, where S had 3 In at 2.52 Å, and lies 0.5 Å off the site. Stiff modes rule the phonons' mean energy, so the Huang–Rhys factor is a lower bound. In our tests in GaN, this method's emission peaks were 0.15 to 0.9 eV too low.", "The remaining notes are on the crystal's structure and ground state.", "The crystal lies 14 meV per atom above another structure of this formula, a measured one (COD 1540925) in space group Pnnm."], "on_the_method": {"known_error": "Twenty donors' levels were 0.15 eV from measured ones on average, but the seven deeper than 0.1 eV were 0.4 off and the worst 1.4; formation energies were 0.5 eV off for Schottky and Frenkel pairs, nearly all in halides, and a like calculation of neutral oxygen vacancies was 0.8 eV off."}}, "run_times": {"this_property": ["Our DFT code, r²SCAN single point, 2 runs (4 atoms): 6 s (100 k-points) and 9 s (432 k-points) on 4 vCPUs (AMD EPYC).", "Our DFT code, r²SCAN single point with band energies, 2 runs (4 atoms, 100 k-points): 6 s (bands at 3 k-points) and 9 s (bands at 82 k-points) on 4 vCPUs (AMD EPYC).", "Our DFT code, HSE06 single point with band energies (4 atoms, 196 k-points, bands at 1 k-point): 36 s on 16 vCPUs (AMD EPYC).", "Our DFT code, r²SCAN single point with band energies (4 atoms, 256 k-points, bands at 4 k-points): 6 s on 4 vCPUs (AMD EPYC).", "Our DFT code, r²SCAN DFPT Γ-point phonons, permittivity and Born charges with their ground state (4 atoms, 256 k-points, 1,372-point k-mesh for the density and further k-points of its own for the field's response): 35 s on 16 vCPUs (AMD EPYC).", "pydefect, finite-size charge corrections, 11 runs: 2 s each on 4 vCPUs (Intel Xeon), summing to 22 s.", "Its runs, timed or not, include those on the perfect crystal, and any on an element, but not those behind its hull of competing phases."]}}